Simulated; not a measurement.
{"formula": "Ni31Si12", "space_group": "P321", "property": "the elastic constants, and the bulk, shear and Young's moduli", "method": {"name": "small strains, starting from the crystal as relaxed in revPBE", "program": "our DFT code", "run_in": "revPBE", "as_run": ["Our DFT code strained the relaxed crystal, in revPBE."], "in_general": "The cell is strained slightly along each independent direction, its atoms are relaxed, and the elastic constants are read from the stresses, in the ground state's own method and magnetic order. The moduli are Hill's means for a dense polycrystal at 0 K. They say how a perfect crystal gives at first, and nothing of when it yields or breaks. Our DFT code, VASP or ABINIT gives the forces and stresses, and our own scripts fit the constants to them. Outside our DFT code they also relax the atoms, and they correct VASP's stress for its cutoff."}, "notes": ["Our DFT code strained the relaxed crystal, in revPBE."], "structure": {"cell": {"a": 6.71, "c": 12.376}, "sites": [["Ni", "1a", 0, 0, 0], ["Ni", "2c", 0, 0, 0.4031], ["Ni", "2d", "1/3", "2/3", 0.067], ["Ni", "2d", "1/3", "2/3", 0.5735], ["Ni", "6g", 0.0341, 0.3573, 0.1948], ["Ni", "6g", 0.037, 0.7022, 0.6981], ["Ni", "6g", 0.0632, 0.6921, 0.9039], ["Ni", "6g", 0.0812, 0.4143, 0.4049], ["Si", "2c", 0, 0, 0.2078], ["Si", "2d", "1/3", "2/3", 0.2732], ["Si", "2d", "1/3", "2/3", 0.7751], ["Si", "3e", 0.3512, 0, 0], ["Si", "3f", 0.6815, 0, 0.5]], "relaxed_in": "revPBE", "starting_structure": "a measured one from the Crystallography Open Database"}, "values": {"bulk_modulus_in_GPa": 189, "shear_modulus_in_GPa": 65, "Young's_modulus_in_GPa": 174}, "notes_on_the_results": {"notes": ["Elastic constants in GPa (atoms relaxed under strains of about 2%, x along a and y in the plane of a and b): C₁₁ = 286, C₁₂ = 154, C₁₃ = 135, C₃₃ = 279, C₄₄ = 58.1, C₁₄ = −2.1.", "A polycrystal, by Hill's mean: bulk modulus 189 GPa, shear modulus 64.5 GPa, Young's modulus 174 GPa, Poisson's ratio 0.35."]}, "run_times": {"this_calculation": ["Our DFT code, revPBE relaxation in a fixed cell for the elastic constants, 4 runs (43 atoms, 405 k-points): from 20 min (4 steps) to 40 min (5 steps) on 16 vCPUs, summing to 2.1 h."]}}